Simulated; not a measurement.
{"material": "amorphous Al₁O₀.₃₃N₀.₇₈ on monolayer WSe₂", "family": "amorphous insulators on monolayer channels", "design": {"channel": "WSe2", "host": "Al", "guest": "Al", "share": 0.3, "nitrogen": 0.7}, "what": "one periodic stack of amorphous Al₁O₀.₃₃N₀.₇₈ and monolayer WSe₂, with two interfaces", "formula": "Al78W12H8N62O28Se24", "method": "A stack is periodic, with one perfect trigonal prismatic sheet of 12 formula units between the two faces of a film of the insulator. The film was melted and quenched alone by the learned potential PET-MAD, with every mass set to 25 u, and four hydrogens on each face, which extra anions balance (two H₂O in an oxide). Restraints kept it within 21 Å, the anions apart, and each hydrogen on an anion near its face. That potential, with D3's dispersion, laid the sheet on the film and set the stack's height. Then r²SCAN+rVV10 relaxed its atoms for up to about eight steps at Γ, and r²SCAN at one other k-point lined up the sheet and the film's middle by the potentials at their atoms. The insulator's edges are medians over 6 cells of the glass alone, which PET-MAD quenched and r²SCAN relaxed. They are from PBE0 with 1/ε∞ of exact exchange, in one snapshot of PET-MAD's zero-point and 300 K vibrations. The sheet is cut from the 2H crystal, as r²SCAN+rVV10 relaxes that. Its edges are the free sheet's in HSE06, each moved as spin–orbit coupling moves r²SCAN's. The code is our DFT code, but for the crystal, the spin–orbit shifts and the glass's ε∞, which are VASP's.", "check_against_measurements": {"summary": "This method failed its check, against 20 barriers for holes by photoemission on MoS₂ and WS₂ of one or more layers. A change of insulator was 1.31 eV off (root mean square), where 0.5 was allowed and predicting no change gives 1.28. The values were 1.0 eV off, and the worst, one each of TiO₂ and ZnO, 2.5 eV. Three changes of channel on silica were 0.95 eV off, against 0.57. Six conduction edges by internal photoemission were from 0.4 eV too low to 1.4 eV too high. These figures are from before hydrogen was tethered to the anions in the melt. The channel's gap, which the barrier for electrons subtracts, is unchecked, as are the density, the permittivity and the bonds.", "properties": {}}, "caveats": ["The barriers rest on the dipoles of the film's faces, which the potential and the assumed amount of hydrogen set, and the standard errors leave that out. The potential feels no long-range field, and nothing keeps a film unpolarised. So a stack's barriers are for the film's middle, between faces whose own can differ by 2 eV. An insulator that is grown on a sheet may meet it quite differently, and its screening of the sheet's gap isn't included.", "A stack has a gap if r²SCAN gives it over 0.3 eV at its one k-point. The others are averaged in, and the mean is unsound if they are the majority.", "By our own rule, a cell is partly crystallised if its cations' strongest Bragg peak is over half a perfect crystal's. Glassy ones have 0.15 to 0.4 of it, and some lie between.", "The hybrid's gaps of these glasses can miss those of real films by about 2 eV either way. Silica's is 9.9 eV against a measured 8.9 (Afanas'ev and Stesmans, 2000).", "The quick quench leaves defects in some films, such as molecules of water, or silicon with under four anions."], "this_stack": {"electron_barrier_ev": 0.377, "hole_barrier_ev": 2.222, "r2scan_gap_at_one_k_point_ev": 1.255}, "mean_of_all_stacks": {"electron_barrier_ev": 0.983, "hole_barrier_ev": 1.617, "percent_with_a_gap": 100.0}, "partly_crystallised": false, "strongest_bragg_peak_of_the_cations": 0.243, "closest_pair_across_without_hydrogen": {"atoms": "Se–N", "angstrom": 2.66}, "hydrogens_on_no_anion": 0, "oxygens_with_two_or_more_hydrogens": 0, "quench_ps": 14.7, "structure_from_learned_potential": {"lattice_angstrom": [[11.424, 0.0, 0.0], [-5.712, 9.894, 0.0], [0.0, 0.0, 26.348]], "sites_fractional": [["W", 0.1445, 0.6515, 0.0685], ["Se", 0.8127, 0.3196, 0.005], ["Se", 0.8099, 0.3174, 0.1314], ["W", 0.3126, 0.9857, 0.0672], ["Se", 0.9784, 0.6515, 0.0051], ["Se", 0.9781, 0.6514, 0.1319], ["W", 0.1449, 0.1523, 0.069], ["Se", 0.8115, 0.8186, 0.0046], ["Se", 0.8087, 0.818, 0.1296], ["W", 0.311, 0.4861, 0.0692], ["Se", 0.979, 0.1527, 0.0053], ["Se", 0.976, 0.1504, 0.1316], ["W", 0.477, 0.8186, 0.0678], ["Se", 0.145, 0.485, 0.0054], ["Se", 0.1438, 0.4853, 0.1323], ["W", 0.4782, 0.3192, 0.0683], ["Se", 0.1422, 0.9833, 0.0061], ["Se", 0.1446, 0.9851, 0.1306], ["W", 0.6434, 0.6511, 0.0675], ["Se", 0.311, 0.3197, 0.0061], ["Se", 0.3119, 0.3189, 0.1321], ["W", 0.8103, 0.9854, 0.0676], ["Se", 0.4763, 0.651, 0.0049], ["Se", 0.4792, 0.6544, 0.1314], ["W", 0.6441, 0.1526, 0.0674], ["Se", 0.3101, 0.8173, 0.0044], ["Se", 0.3116, 0.8199, 0.1311], ["W", 0.8116, 0.4855, 0.0685], ["Se", 0.4777, 0.1533, 0.0042], ["Se", 0.478, 0.1518, 0.1311], ["W", 0.9771, 0.817, 0.0684], ["Se", 0.6448, 0.4847, 0.0048], ["Se", 0.6448, 0.486, 0.1314], ["W", 0.9782, 0.3191, 0.0687], ["Se", 0.6434, 0.9844, 0.0046], ["Se", 0.6437, 0.9867, 0.1303], ["Al", 0.8813, 0.8109, 0.5149], ["N", 0.3994, 0.8528, 0.3588], ["Al", 0.5674, 0.7176, 0.673], ["Al", 0.5152, 0.4566, 0.7285], ["Al", 0.3689, 0.9836, 0.3854], ["Al", 0.5704, 0.2968, 0.3787], ["Al", 0.1789, 0.0316, 0.7759], ["N", 0.1153, 0.3701, 0.6357], ["N", 0.1837, 0.5163, 0.5224], ["Al", 0.3201, 0.9724, 0.6888], ["Al", 0.5135, 0.1706, 0.7602], ["O", 0.5263, 0.2196, 0.8285], ["Al", 0.4928, 0.7311, 0.7845], ["N", 0.2716, 0.6653, 0.264], ["Al", 0.5732, 0.8142, 0.5444], ["Al", 0.7236, 0.1625, 0.6845], ["Al", 0.1119, 0.0511, 0.3669], ["N", 0.2739, 0.3977, 0.4501], ["Al", 0.0715, 0.4565, 0.5831], ["N", 0.1471, 0.1046, 0.636], ["Al", 0.2473, 0.2273, 0.2961], ["Al", 0.7717, 0.3547, 0.292], ["N", 0.5073, 0.5857, 0.2626], ["N", 0.6694, 0.9693, 0.5009], ["N", 0.8341, 0.3592, 0.8037], ["N", 0.7561, 0.6762, 0.5578], ["N", 0.0493, 0.7344, 0.2911], ["Al", 0.5838, 0.4846, 0.6113], ["O", 0.5411, 0.4171, 0.5345], ["Al", 0.8519, 0.0735, 0.5224], ["Al", 0.9016, 0.7474, 0.5993], ["N", 0.387, 0.1507, 0.5551], ["N", 0.3946, 0.383, 0.6153], ["N", 0.6171, 0.5785, 0.6735], ["O", 0.3752, 0.8595, 0.6696], ["O", 0.1443, 0.6331, 0.6081], ["Al", 0.1743, 0.0584, 0.558], ["N", 0.4434, 0.0061, 0.4523], ["N", 0.2981, 0.5351, 0.355], ["N", 0.1156, 0.0447, 0.2954], ["Al", 0.2965, 0.6786, 0.3802], ["N", 0.8781, 0.6861, 0.3719], ["Al", 0.0767, 0.2028, 0.6043], ["N", 0.6135, 0.0935, 0.7401], ["Al", 0.5827, 0.8881, 0.3609], ["N", 0.7112, 0.0414, 0.3989], ["Al", 0.0725, 0.6781, 0.6582], ["Al", 0.0474, 0.9492, 0.6727], ["N", 0.3763, 0.9498, 0.8589], ["N", 0.8721, 0.8398, 0.6522], ["O", 0.4038, 0.1359, 0.6605], ["N", 0.6219, 0.8461, 0.6183], ["Al", 0.6931, 0.257, 0.8437], ["Al", 0.2909, 0.876, 0.8], ["N", 0.0555, 0.2946, 0.8631], ["O", 0.2025, 0.0234, 0.4867], ["Al", 0.6247, 0.5905, 0.5121], ["N", 0.194, 0.352, 0.2696], ["N", 0.8417, 0.3559, 0.6881], ["O", 0.1182, 0.5911, 0.7045], ["O", 0.7227, 0.4937, 0.2795], ["Al", 0.632, 0.5961, 0.3984], ["Al", 0.8312, 0.8263, 0.3609], ["N", 0.8072, 0.7947, 0.2919], ["Al", 0.1846, 0.3727, 0.384], ["N", 0.0027, 0.3076, 0.3703], ["Al", 0.3767, 0.1107, 0.8664], ["O", 0.1171, 0.8524, 0.8009], ["N", 0.0356, 0.8754, 0.5584], ["O", 0.4581, 0.1352, 0.3488], ["N", 0.957, 0.4318, 0.2775], ["Al", 0.3212, 0.5423, 0.2865], ["N", 0.5778, 0.8834, 0.29], ["Al", 0.785, 0.4275, 0.748], ["Al", 0.6109, 0.3631, 0.4816], ["O", 0.8735, 0.9448, 0.4903], ["Al", 0.9517, 0.8042, 0.7805], ["N", 0.2626, 0.1469, 0.9012], ["N", 0.3365, 0.9661, 0.2591], ["N", 0.3328, 0.0267, 0.7546], ["O", 0.902, 0.0765, 0.5875], ["N", 0.8969, 0.614, 0.6418], ["N", 0.1766, 0.2258, 0.5439], ["Al", 0.3049, 0.4488, 0.6564], ["Al", 0.0696, 0.7591, 0.3626], ["Al", 0.8135, 0.9509, 0.8426], ["Al", 0.5379, 0.9642, 0.8683], ["N", 0.5285, 0.4398, 0.3628], ["Al", 0.3477, 0.5627, 0.4837], ["Al", 0.3915, 0.8373, 0.286], ["N", 0.821, 0.6373, 0.7514], ["N", 0.4647, 0.2604, 0.442], ["N", 0.6525, 0.1825, 0.2644], ["O", 0.8304, 0.0777, 0.6845], ["Al", 0.4783, 0.1424, 0.2795], ["N", 0.8959, 0.399, 0.571], ["N", 0.2313, 0.2381, 0.367], ["Al", 0.7622, 0.9298, 0.4378], ["Al", 0.3648, 0.3066, 0.5531], ["Al", 0.8832, 0.118, 0.3636], ["Al", 0.8619, 0.5982, 0.4347], ["N", 0.6352, 0.8122, 0.7363], ["O", 0.1321, 0.6619, 0.3947], ["Al", 0.7153, 0.0542, 0.2627], ["Al", 0.5475, 0.4544, 0.292], ["Al", 0.82, 0.4291, 0.625], ["Al", 0.3162, 0.2296, 0.6589], ["N", 0.9342, 0.4838, 0.4526], ["N", 0.1938, 0.758, 0.501], ["Al", 0.2458, 0.6953, 0.5556], ["Al", 0.669, 0.9809, 0.7672], ["O", 0.3408, 0.6939, 0.4478], ["Al", 0.9275, 0.9761, 0.2598], ["N", 0.0517, 0.2959, 0.7465], ["N", 0.3336, 0.3449, 0.7121], ["N", 0.3842, 0.6174, 0.6801], ["N", 0.2046, 0.1811, 0.8078], ["N", 0.4201, 0.835, 0.5562], ["N", 0.6872, 0.5396, 0.4554], ["Al", 0.8015, 0.6678, 0.6842], ["O", 0.8199, 0.8083, 0.8173], ["O", 0.7613, 0.9362, 0.224], ["Al", 0.9427, 0.0929, 0.7382], ["Al", 0.6358, 0.081, 0.4578], ["Al", 0.5157, 0.1853, 0.6062], ["N", 0.6622, 0.7724, 0.3943], ["Al", 0.0279, 0.3964, 0.6944], ["Al", 0.9361, 0.2687, 0.8044], ["Al", 0.8566, 0.6617, 0.2986], ["Al", 0.3739, 0.3363, 0.4094], ["O", 0.9514, 0.0235, 0.8826], ["Al", 0.5015, 0.911, 0.6189], ["N", 0.0183, 0.912, 0.2142], ["N", 0.9342, 0.9948, 0.3875], ["Al", 0.6976, 0.7024, 0.7723], ["O", 0.3441, 0.7552, 0.7717], ["Al", 0.3015, 0.6978, 0.7057], ["O", 0.6878, 0.2555, 0.4867], ["N", 0.8898, 0.1212, 0.2911], ["Al", 0.9, 0.3805, 0.3925], ["Al", 0.1393, 0.9147, 0.2628], ["O", 0.9547, 0.7541, 0.4683], ["O", 0.6019, 0.0957, 0.6269], ["Al", 0.8021, 0.952, 0.635], ["O", 0.186, 0.9335, 0.381], ["Al", 0.0928, 0.6039, 0.2707], ["Al", 0.1105, 0.8507, 0.4993], ["O", 0.5248, 0.5744, 0.7812], ["Al", 0.3803, 0.1095, 0.4845], ["Al", 0.011, 0.3087, 0.2941], ["O", 0.597, 0.3534, 0.7408], ["O", 0.6397, 0.3612, 0.616], ["N", 0.8415, 0.0793, 0.7938], ["Al", 0.1178, 0.1515, 0.8692], ["N", 0.6701, 0.1308, 0.8888], ["Al", 0.1187, 0.6027, 0.4637], ["N", 0.5998, 0.868, 0.8333], ["O", 0.1431, 0.8569, 0.6734], ["N", 0.0185, 0.9747, 0.7399], ["N", 0.745, 0.3488, 0.3643], ["Al", 0.2078, 0.2929, 0.761], ["Al", 0.3794, 0.8479, 0.4863], ["N", 0.5093, 0.6502, 0.5137], ["Al", 0.6537, 0.7857, 0.263], ["Al", 0.1293, 0.3158, 0.4971], ["N", 0.9456, 0.239, 0.4932], ["O", 0.425, 0.2773, 0.2739], ["Al", 0.8697, 0.3464, 0.5052], ["H", 0.1835, 0.3405, 0.2309], ["H", 0.3503, 0.9591, 0.2208], ["H", 0.9568, 0.8239, 0.1959], ["H", 0.4908, 0.561, 0.2247], ["H", 0.7455, 0.14, 0.9116], ["H", 0.2475, 0.1064, 0.9365], ["H", 0.003, 0.2817, 0.8959], ["H", 0.1309, 0.3931, 0.865]]}, "structure_after_r2scan": {"lattice_angstrom": [[11.424, 0.0, 0.0], [-5.712, 9.894, 0.0], [0.0, 0.0, 26.348]], "sites_fractional": [["W", 0.1261, 0.6344, 0.0632], ["Se", 0.7957, 0.3036, 0.9996], ["Se", 0.7911, 0.2992, 0.1266], ["W", 0.2947, 0.9679, 0.06], ["Se", 0.9594, 0.6338, 0.9998], ["Se", 0.9596, 0.6342, 0.1271], ["W", 0.1263, 0.1343, 0.0626], ["Se", 0.7931, 0.8008, 0.9991], ["Se", 0.7915, 0.8005, 0.1258], ["W", 0.2927, 0.4674, 0.0633], ["Se", 0.9592, 0.135, 0.9997], ["Se", 0.9596, 0.1324, 0.1269], ["W", 0.4585, 0.7997, 0.0622], ["Se", 0.1257, 0.4671, 0.0002], ["Se", 0.126, 0.4676, 0.1269], ["W", 0.459, 0.3006, 0.0617], ["Se", 0.122, 0.9646, 0.9998], ["Se", 0.1312, 0.9693, 0.1244], ["W", 0.6258, 0.6341, 0.0623], ["Se", 0.2918, 0.3019, 0.9992], ["Se", 0.2934, 0.3001, 0.1263], ["W", 0.7928, 0.9673, 0.0627], ["Se", 0.4584, 0.6324, 0.999], ["Se", 0.4599, 0.6351, 0.1262], ["W", 0.6268, 0.1349, 0.0614], ["Se", 0.2916, 0.7977, 0.9982], ["Se", 0.2938, 0.8033, 0.1254], ["W", 0.7931, 0.4675, 0.0633], ["Se", 0.4615, 0.1361, 0.9972], ["Se", 0.4597, 0.1337, 0.1246], ["W", 0.9591, 0.8002, 0.0632], ["Se", 0.6274, 0.4681, 0.9991], ["Se", 0.6247, 0.4667, 0.1259], ["W", 0.9592, 0.3004, 0.0636], ["Se", 0.6252, 0.9652, 0.9988], ["Se", 0.6252, 0.9683, 0.1252], ["Al", 0.8882, 0.8187, 0.5155], ["N", 0.4016, 0.8577, 0.3601], ["Al", 0.5716, 0.7206, 0.6742], ["Al", 0.5196, 0.4594, 0.7301], ["Al", 0.3712, 0.9887, 0.3862], ["Al", 0.5743, 0.3016, 0.3794], ["Al", 0.1851, 0.0375, 0.7796], ["N", 0.1186, 0.3743, 0.6364], ["N", 0.1877, 0.5215, 0.5238], ["Al", 0.3262, 0.9773, 0.6918], ["Al", 0.5199, 0.1738, 0.764], ["O", 0.5334, 0.2202, 0.8327], ["Al", 0.4994, 0.7336, 0.7862], ["N", 0.2728, 0.6703, 0.2656], ["Al", 0.5778, 0.8189, 0.5456], ["Al", 0.7285, 0.1669, 0.6864], ["Al", 0.1151, 0.0564, 0.3674], ["N", 0.2775, 0.4021, 0.4513], ["Al", 0.0753, 0.4609, 0.5837], ["N", 0.1506, 0.109, 0.6378], ["Al", 0.2493, 0.2314, 0.2965], ["Al", 0.7737, 0.3588, 0.2922], ["N", 0.5089, 0.5904, 0.2634], ["N", 0.6742, 0.9744, 0.5023], ["N", 0.8398, 0.3636, 0.8055], ["N", 0.7623, 0.6878, 0.5582], ["N", 0.0493, 0.7386, 0.2919], ["Al", 0.5854, 0.4853, 0.6129], ["O", 0.5488, 0.4237, 0.5368], ["Al", 0.8556, 0.0777, 0.5239], ["Al", 0.9067, 0.754, 0.6001], ["N", 0.3909, 0.1551, 0.557], ["N", 0.398, 0.3863, 0.6166], ["N", 0.6214, 0.581, 0.6749], ["O", 0.3802, 0.8638, 0.6718], ["O", 0.1484, 0.6381, 0.6089], ["Al", 0.1807, 0.0639, 0.5589], ["N", 0.4482, 0.0114, 0.4534], ["N", 0.3015, 0.5399, 0.3561], ["N", 0.1179, 0.0494, 0.2965], ["Al", 0.298, 0.6831, 0.3804], ["N", 0.8783, 0.6904, 0.373], ["Al", 0.0799, 0.2062, 0.6055], ["N", 0.6197, 0.0975, 0.7424], ["Al", 0.5853, 0.8921, 0.3622], ["N", 0.7145, 0.0459, 0.4001], ["Al", 0.0776, 0.6841, 0.6589], ["Al", 0.0531, 0.9531, 0.6746], ["N", 0.3862, 0.945, 0.8616], ["N", 0.8776, 0.844, 0.6539], ["O", 0.4071, 0.1395, 0.6624], ["N", 0.6263, 0.8498, 0.6198], ["Al", 0.702, 0.2617, 0.8469], ["Al", 0.2962, 0.8772, 0.8029], ["N", 0.0583, 0.2961, 0.8659], ["O", 0.2085, 0.0293, 0.4881], ["Al", 0.6296, 0.5966, 0.5134], ["N", 0.196, 0.3568, 0.2706], ["N", 0.8456, 0.3607, 0.6896], ["O", 0.1226, 0.5964, 0.7053], ["O", 0.7245, 0.4984, 0.2803], ["Al", 0.6413, 0.6021, 0.3987], ["Al", 0.8335, 0.8322, 0.3615], ["N", 0.8063, 0.7987, 0.2933], ["Al", 0.1877, 0.3767, 0.3845], ["N", 0.0058, 0.3115, 0.371], ["Al", 0.3906, 0.1049, 0.8725], ["O", 0.123, 0.8537, 0.8032], ["N", 0.0419, 0.8817, 0.5594], ["O", 0.4612, 0.1401, 0.3499], ["N", 0.9589, 0.4359, 0.2787], ["Al", 0.3228, 0.547, 0.2872], ["N", 0.5794, 0.888, 0.2916], ["Al", 0.7904, 0.4327, 0.7501], ["Al", 0.6167, 0.3693, 0.4825], ["O", 0.8805, 0.9525, 0.4908], ["Al", 0.9588, 0.8064, 0.7816], ["N", 0.2541, 0.1229, 0.897], ["N", 0.3374, 0.9704, 0.2596], ["N", 0.339, 0.0306, 0.7583], ["O", 0.9059, 0.0788, 0.589], ["N", 0.9016, 0.619, 0.6421], ["N", 0.1819, 0.2308, 0.5456], ["Al", 0.3081, 0.453, 0.6569], ["Al", 0.0711, 0.7643, 0.3627], ["Al", 0.8173, 0.9514, 0.8436], ["Al", 0.5489, 0.9621, 0.8714], ["N", 0.5331, 0.4449, 0.3641], ["Al", 0.3507, 0.5673, 0.4844], ["Al", 0.3937, 0.8426, 0.2869], ["N", 0.8268, 0.6392, 0.7522], ["N", 0.4689, 0.2664, 0.4436], ["N", 0.6538, 0.1865, 0.2651], ["O", 0.8353, 0.081, 0.6867], ["Al", 0.4795, 0.1464, 0.2801], ["N", 0.8999, 0.4047, 0.5721], ["N", 0.2354, 0.2433, 0.3679], ["Al", 0.7695, 0.9369, 0.4381], ["Al", 0.3702, 0.3122, 0.5539], ["Al", 0.8857, 0.1224, 0.3637], ["Al", 0.8675, 0.6041, 0.4358], ["N", 0.6402, 0.8139, 0.7375], ["O", 0.1337, 0.6669, 0.3953], ["Al", 0.7165, 0.058, 0.2633], ["Al", 0.5495, 0.4592, 0.2926], ["Al", 0.8239, 0.4333, 0.6263], ["Al", 0.3198, 0.2336, 0.6602], ["N", 0.9387, 0.4881, 0.4537], ["N", 0.1988, 0.7633, 0.5022], ["Al", 0.2502, 0.6998, 0.5565], ["Al", 0.6768, 0.9843, 0.7678], ["O", 0.3411, 0.6969, 0.4486], ["Al", 0.9268, 0.9787, 0.2596], ["N", 0.0555, 0.3034, 0.7474], ["N", 0.3383, 0.3514, 0.7127], ["N", 0.3885, 0.6217, 0.6804], ["N", 0.2015, 0.1886, 0.8068], ["N", 0.4245, 0.8404, 0.5576], ["N", 0.6928, 0.5453, 0.457], ["Al", 0.8063, 0.671, 0.685], ["O", 0.8267, 0.81, 0.818], ["O", 0.7594, 0.9394, 0.2242], ["Al", 0.9514, 0.0973, 0.7405], ["Al", 0.6399, 0.0852, 0.4587], ["Al", 0.5194, 0.1885, 0.6081], ["N", 0.6658, 0.7771, 0.3961], ["Al", 0.0313, 0.4017, 0.6953], ["Al", 0.941, 0.2724, 0.8062], ["Al", 0.8574, 0.6669, 0.299], ["Al", 0.3783, 0.3422, 0.4102], ["O", 0.9544, 0.0237, 0.8837], ["Al", 0.5055, 0.9144, 0.6205], ["N", 0.0146, 0.9151, 0.2152], ["N", 0.9372, 0.0004, 0.3886], ["Al", 0.7036, 0.7054, 0.7735], ["O", 0.3492, 0.7557, 0.7732], ["Al", 0.3061, 0.7014, 0.7069], ["O", 0.6924, 0.2606, 0.4879], ["N", 0.8912, 0.1246, 0.2917], ["Al", 0.9046, 0.3864, 0.3927], ["Al", 0.1379, 0.919, 0.2619], ["O", 0.9604, 0.7599, 0.4693], ["O", 0.6061, 0.0995, 0.6288], ["Al", 0.8067, 0.9557, 0.6368], ["O", 0.1882, 0.9379, 0.3822], ["Al", 0.0942, 0.6085, 0.2725], ["Al", 0.1161, 0.8565, 0.5001], ["O", 0.5297, 0.5773, 0.7825], ["Al", 0.3858, 0.115, 0.4857], ["Al", 0.0131, 0.3126, 0.2944], ["O", 0.6006, 0.3561, 0.7438], ["O", 0.6432, 0.3641, 0.6186], ["N", 0.8483, 0.0828, 0.7952], ["Al", 0.1188, 0.152, 0.8688], ["N", 0.6806, 0.1316, 0.8897], ["Al", 0.1234, 0.6085, 0.4642], ["N", 0.6099, 0.8692, 0.834], ["O", 0.1495, 0.8621, 0.6751], ["N", 0.0249, 0.976, 0.7421], ["N", 0.7489, 0.354, 0.3651], ["Al", 0.2129, 0.3039, 0.7612], ["Al", 0.3834, 0.8524, 0.487], ["N", 0.5106, 0.6525, 0.516], ["Al", 0.6537, 0.7896, 0.2635], ["Al", 0.134, 0.3206, 0.4985], ["N", 0.9505, 0.2445, 0.496], ["O", 0.4274, 0.282, 0.2751], ["Al", 0.8741, 0.3516, 0.5063], ["H", 0.1858, 0.345, 0.2319], ["H", 0.3533, 0.9652, 0.2215], ["H", 0.9518, 0.8295, 0.1958], ["H", 0.4915, 0.5649, 0.2256], ["H", 0.7564, 0.1419, 0.9126], ["H", 0.2135, 0.0515, 0.9249], ["H", 0.003, 0.2797, 0.8983], ["H", 0.133, 0.3945, 0.8696]]}, "definitions": "The barrier for holes is the channel's valence edge less the insulator's, and that for electrons is the insulator's conduction edge less the channel's. By our own rule, the glass's valence edge passes over one filled level for every 20 anions, which in oxides usually puts it 0.2 to 0.7 eV under the highest, and with nitrogen can put it further. Its conduction edge passes over up to as many empty levels that are spread over fewer than ten atoms.", "run_times": ["r²SCAN and HSE06 on the channel in our DFT code, 2 runs (3 to 12 atoms): 24 to 45 s each on 16 vCPUs (AMD EPYC, Intel Xeon).", "melt, quench and vibrations of the glass with PET-MAD, 6 runs (135 atoms): 2,981 to 3,969 s each on 4 vCPUs (AMD EPYC).", "r²SCAN relaxation of the glass in our DFT code, 6 runs (135 atoms): 101 to 313 s each on 16 vCPUs (AMD EPYC, Intel Xeon).", "levels of the glass in our DFT code, once with HSE06 and twice with dielectric-dependent PBE0, 6 runs (135 atoms): 125 to 267 s each on 16 vCPUs (AMD EPYC).", "melt and quench of the film with PET-MAD, 16 runs (176 atoms): 951 to 3,625 s each on 4 vCPUs (AMD EPYC, Intel Xeon).", "relaxation of the sheet on the film with PET-MAD and D3, 16 runs (212 atoms): 195 to 1,194 s each on 4 vCPUs (AMD EPYC, Intel Xeon).", "r²SCAN+rVV10 relaxation of the stack in our DFT code, 16 runs (212 atoms): 58 to 149 s each on 16 vCPUs (AMD EPYC, Intel Xeon)."]}